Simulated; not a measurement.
{"formula": "Hf3Ni4Bi4", "space_group": "I-42m", "property": "point defect", "of": {"defect": "Sb on Bi's site", "site": ["Bi", "4e", 0, 0, 0.2686]}, "method": {"name": "HSE06 supercell at one k-point, with the atoms held where r²SCAN left them after a search in PBEsol, and corrected for its size", "program": "VASP 6.6.1, with our DFT code for the band gap and the permittivities, and pydefect 0.10.1 for the correction"}, "notes": ["VASP then ran HSE06 on one of the defect's structures and on the perfect cell, with the atoms held. Those are the states that were stable in r²SCAN or might become so, and the hybrid hasn't tested any other charge. The valence-band top is the perfect cell's highest level, moved by r²SCAN's step from its k-point to the true top, and the gap of 0.6 eV is HSE06's by our DFT code. These values leave out spin–orbit coupling, which hardly changes the ground state's gap.", "An electron that might trap itself beside it wasn't sought. Only the nearest neighbours are listed, so longer bonds may be left out.", "The remaining notes are on the crystal's structure and ground state.", "Without spin–orbit coupling, the gap in r²SCAN of a compound of Pb, Bi or Po can be far wider than the real one, as it is in PbTe and Bi₂Te₃."], "structure": {"cell": {"a": 6.18, "c": 12.161}, "sites": [["Hf", "2a", 0, 0, 0], ["Hf", "4d", 0, 0.5, 0.25], ["Ni", "8i", 0.2339, 0.2339, 0.1305], ["Bi", "4c", 0, 0.5, 0], ["Bi", "4e", 0, 0, 0.2686]], "relaxed_in": "r²SCAN", "starting_structure": "a calculated one from the Open Quantum Materials Database"}, "values": {"host_band_gap_eV": 0.56, "stable_charges": [0], "transition_levels": []}, "ground_state": {"method": "r²SCAN", "program": "our DFT code", "energy_above_hull_meV_per_atom": 0, "magnetic_order": "none"}, "notes_on_the_results": {"notes": ["Charges from +2 to −2 were calculated, in a supercell of 55 atoms whose images lie 11.5 Å apart. There, at one mean-value k-point, away from Γ, VASP relaxed 16 defect structures with PBEsol, and then, with r²SCAN, the best at each charge that the defect held. A relaxation stops, often at its first step in the second functional, once it is predicted to gain under 4 meV more in the first or 8 meV in the second, and that gain is counted. One that runs out of steps may have up to 50 meV left. The size correction (after Kumagai and Oba) uses a static permittivity of 24 to 25 by axis. Of two sites it is on the one that is lowest at a charge of 0, by 0.13 eV in PBEsol. Its other charges were started only there, and on another site its levels may differ.", "The defect is neutral at every Fermi level, with no level found in the gap. No positive state was found to be stable in the gap. No negative state was found to be stable in the gap.", "Counting from the valence-band top, the study from r²SCAN's energies, in the same gap, has no level in the gap.", "At a charge of 0, it has 4 Ni at 2.56 to 2.59 Å and 4 Hf at 3.07 Å, where Bi had 4 Ni at 2.64 Å and 4 Hf at 3.10 Å."], "on_the_method": {"known_error": "This sort of defect wasn't checked systematically, but donors' levels deeper than 0.1 eV were 0.3 eV from measured ones on average, and anion vacancies' 0.5 eV."}}, "run_times": {"this_property": ["Our DFT code, r²SCAN single point (11 atoms, 36 k-points): 15 s on 4 vCPUs (Intel Xeon).", "Our DFT code, HSE06 single point with band energies (11 atoms, 75 k-points, bands at 8 k-points): 2.6 min on 16 vCPUs (AMD EPYC).", "Our DFT code, r²SCAN single point with band energies (11 atoms, 75 k-points, bands at 4 k-points): 20 s on 4 vCPUs (Intel Xeon).", "Our DFT code, r²SCAN DFPT Γ-point phonons, permittivity and Born charges with their ground state (11 atoms, 5×5×5 k-mesh, 7×7×7 k-mesh for the density and further k-points of its own for the field's response): 3.6 min on 16 vCPUs (Intel Xeon).", "pydefect, finite-size charge corrections, 12 runs: 1 to 3 s each on 4 vCPUs (AMD EPYC), summing to 27 s.", "Its runs, timed or not, include those on the perfect crystal, and the semilocal search for the defect's structures."]}}